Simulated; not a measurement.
{"formula": "RbNaZnS2", "space_group": "C2/c", "property": "spin–orbit splittings at the band edges", "method": {"name": "r²SCAN with spin–orbit coupling", "program": "dft", "known_error": "In our tests on 11 semiconductors with no atom heavier than tellurium, r²SCAN's split-off energies were typically 5% under the measured ones (in Carrier and Wei, arXiv:cond-mat/0403409), while its gaps are usually too narrow, and its spin splittings have had only one test against measurement (Sakano et al., arXiv:1205.3005)."}, "notes": ["The bands, and so the gap, were made self-consistent with spin–orbit coupling, with no atom moved.", "The crystal has an inversion, which with time reversal keeps every level twofold, so no band's spins are split.", "The remaining notes are on the crystal's structure and ground state.", "The gap in r²SCAN+rVV10 is typically 20 to 30% too narrow, by our tests."], "structure": {"cell": {"a": 8.029, "b": 11.631, "c": 6.39, "beta": 123.35}, "sites": [["Rb", "4e", 0, 0.1218, 0.25], ["Na", "4e", 0, 0.7609, 0.25], ["Zn", "4e", 0, 0.4963, 0.25], ["S", "8f", 0.1837, 0.3929, 0.1288]], "relaxed_in": "r²SCAN+rVV10", "starting_structure": "a calculated one, made by putting other elements into a structure from the Materials Project or the Crystallography Open Database and relaxing it with the learned potential PET-OMat"}, "values": {"r²SCAN_gap_without_the_coupling_eV": 3.0, "r²SCAN_gap_with_the_coupling_eV": 3.0, "valence_top_at": "Γ", "conduction_bottom_at": "Γ", "valence_spin_splitting_meV": 0, "valence_spin_splitting_coefficient_α_eV_Å": 0, "conduction_spin_splitting_meV": 0, "conduction_spin_splitting_coefficient_α_eV_Å": 0}, "ground_state": {"method": "r²SCAN+rVV10", "program": "dft", "energy_above_hull_meV_per_atom": 17, "magnetic_order": "none"}, "notes_on_the_results": {"notes": ["Without the coupling, neither edge is a threefold level that lies clear of the other bands, so no split-off energy is given."]}, "run_times": {"this_property": ["r²SCAN single point, 2 runs (10 atoms): 13 s (160 k-points) and 14 s (36 k-points) on 4 vCPUs (Intel Xeon).", "r²SCAN single point with band energies (10 atoms, 36 k-points, bands at 108 k-points): 7 s on 16 vCPUs (AMD EPYC).", "r²SCAN single point with band energies (10 atoms, 36 k-points, bands at 5 k-points): 9 s on 4 vCPUs (Intel Xeon).", "r²SCAN+SOC single point with band energies (10 atoms, 36 k-points, with a search for the band edges over many further k-points): 12 s on 16 vCPUs (AMD EPYC).", "Together these used 7.5 vCPU-minutes."]}}